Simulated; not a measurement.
{"formula": "Ba2Cu2FeF12", "space_group": "P-1", "property": "surface energy and work function", "of": {"face": "(0 1 0)", "termination": "F, with F at 0.41 Å and BaCuF at 1.12 Å beneath it as cut"}, "method": {"name": "r²SCAN on a slab", "program": "dft", "known_error": "In our r²SCAN tests on four faces of Fe and Ni, work functions were 0.25 to 1.0 eV too low, and Fe's mean surface energy matched measurement; other magnets' are untested."}, "notes": ["The slab was started in the crystal's magnetic order, and no other was tried at the face.", "The surface stress is rough: in our test on one face of a metal, it went from 0.8 to 1.9 N/m with the mesh and the thickness.", "The moments are sizes, for each element's outermost atoms, however deep those lie. Each is within a sphere whose radius is about 0.4 of its atom's shortest bond, so a change in that bond at the face changes the value by that alone.", "The cut breaks 16.3 Ba–F (2.70 to 2.84 Å) and 5.4 Cu–F (2.02 Å) bonds per nm², for the two new faces together.", "The slab's atoms weren't shaken in DFT, so any distortion that orders the orbitals at the face may have been missed. In our tests with a U on six faces whose ions have a choice of orbitals, shaking lowered two surface energies, by 12 and 23%.", "The slab is bare and stoichiometric. A learned potential (PET-OMat) chose its cut and starting positions, from which r²SCAN relaxed it. A reconstruction may have been missed, and no other thickness was tried.", "The remaining notes are on the crystal's structure and ground state.", "r²SCAN can choose the wrong magnetic order, or give one to a crystal that really has none."], "caution": "Some of these results are doubtful; see the notes after them.", "structure": {"cell": {"a": 5.318, "b": 6.864, "c": 7.358, "alpha": 64.83, "beta": 70.17, "gamma": 73.85}, "sites": [["Ba", "2i", 0.2084, 0.2946, 0.2666], ["Cu", "2i", 0.4409, 0.7243, 0.3353], ["Fe", "1a", 0, 0, 0], ["F", "2i", 0.0424, 0.7158, 0.0029], ["F", "2i", 0.097, 0.8883, 0.2636], ["F", "2i", 0.2551, 0.467, 0.5423], ["F", "2i", 0.3262, 0.8458, 0.5389], ["F", "2i", 0.3756, 0.0214, 0.8477], ["F", "2i", 0.4754, 0.4007, 0.8616]], "relaxed_in": "r²SCAN", "starting_structure": "a guess, made by putting other elements into another crystal's structure, and relaxing or resizing it with learned potentials", "slab": {"atoms": 68, "thickness_A": 12.3, "surface_cell": {"a": 5.32, "b": 13.85, "gamma": 88.7}}}, "values": {"surface_energy_J_per_m2": 0.64, "work_function_eV": 7.11, "tensile_surface_stress_averaged_over_directions_N_per_m": 0.7, "outer_atoms_move_out_from_slab_middle_A": {"F": -0.07}, "moment_within_spheres_of_topmost_atoms_μB": {"Cu": 0.89, "Fe": 3.84}, "their_moment_within_spheres_in_the_crystal_μB": {"Cu": 0.99, "Fe": 3.94}}, "ground_state": {"method": "r²SCAN", "program": "dft", "energy_above_hull_meV_per_atom": 0, "magnetic_order": "antiferromagnetic", "kind_of_order_is_decided_in_this_method": false}, "notes_on_the_results": {"notes": ["In r²SCAN+U (U = 2.5 eV on Fe) the crystal has a gap of 0.14 eV. Here it's relaxed and cut without the U, which our slabs keep only for closed shells, or for magnets with a clear gap. The slab's d or f electrons may still have settled in other orbitals than the crystal's, which isn't checked directly.", "Another cut of this face gives 0.64 J/m².", "The remaining notes are on the crystal's structure and ground state.", "The magnetic order is undecided, since the lowest states are too close to rank with confidence.", "Without a U, the gap in r²SCAN of a compound with moments on an open d shell can be several times too narrow."]}, "run_times": {"this_property": ["The learned potential PET-OMat, first guess at the structure, which DFT may not use (34 atoms): 11 s on 4 vCPUs (AMD EPYC).", "The learned potential PET-OMat, screening and relaxations of candidate slabs, 4 runs: from 2.1 min (at most 96 atoms, 1 face) to 6.9 min (at most 150 atoms, 8 faces) on 16 vCPUs (AMD EPYC), summing to 16 min.", "r²SCAN relaxation in a fixed cell, 4 runs (spin-polarised, cell with vacuum): from 6.4 min (68 atoms, 21 k-points, 6 steps) to 14 min (102 atoms, 15 k-points, 9 steps) on 16 vCPUs (Intel Xeon), summing to 35 min.", "r²SCAN single point, 7 runs (spin-polarised): from 5.1 min (34 atoms, 605 k-points) to 13 min (102 atoms, 28 k-points, cell with vacuum) on 16 vCPUs (Intel Xeon), summing to 61 min.", "r²SCAN single point with band energies (102 atoms, 28 k-points, bands at 17 k-points, spin-polarised, cell with vacuum): 13 min on 16 vCPUs (Intel Xeon).", "Together these used 34 vCPU-hours.", "These runs were for 4 cuts of its faces together."]}}